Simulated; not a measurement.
{"formula": "C8H7Br3N2O3", "space_group": "P-1", "property": "band gap", "method": {"name": "HSE06, without phonons or spin–orbit coupling, but for the values that name the coupling", "program": "dft", "known_error": "In our tests on crystals of molecules or rare-gas atoms, HSE06's gap was 2 to 4.6 eV narrower than our G₀W₀'s and 3.8 narrower than one measured band gap, though 0.3 above one edge of absorption."}, "notes": ["Coordinates of k are in the reciprocal axes of the conventional cell."], "caution": "The crystal's structure or ground state is in some doubt; see the notes after the results.", "values": {"band_gap_eV": 4.09, "gap_type": "direct", "valence_top_at": "zone-boundary point k = (0, 0, 0.5)", "conduction_bottom_at": "zone-boundary point k = (0, 0, 0.5)", "least_direct_gap_eV": 4.09, "band_gap_with_spin_orbit_eV": 4.09}, "structure": {"cell": {"a": 6.643, "b": 7.725, "c": 11.691, "alpha": 89.77, "beta": 88.91, "gamma": 99.95}, "sites": [["C", "2i", 0.1335, 0.493, 0.1823], ["C", "2i", -0.0446, 0.16, 0.6302], ["C", "2i", -0.115, 0.6444, 0.9118], ["C", "2i", 0.0652, 0.7796, 0.4819], ["C", "2i", 0.1197, 0.324, 0.485], ["C", "2i", 0.1986, 0.4173, 0.38], ["C", "2i", 0.1522, 0.2297, 0.6624], ["C", "2i", 0.1025, 0.7386, 0.9245], ["H", "2i", -0.1699, 0.5826, 0.9938], ["H", "2i", 0.2123, 0.2579, 0.1054], ["H", "2i", -0.0396, 0.4083, 0.8377], ["H", "2i", 0.0774, 0.6465, 0.6985], ["H", "2i", 0.2914, 0.559, 0.1889], ["H", "2i", 0.0083, 0.8651, 0.0507], ["H", "2i", 0.3958, 0.3974, 0.5772], ["O", "2i", 0.1327, 0.8638, 0.0054], ["O", "2i", 0.3791, 0.4921, 0.3729], ["O", "2i", 0.246, 0.7089, 0.8676], ["N", "2i", -0.0693, 0.5844, 0.7073], ["N", "2i", 0.249, 0.327, 0.5754], ["Br", "2i", 0.2422, 0.9842, 0.2817], ["Br", "2i", 0.3034, 0.8314, 0.5659], ["Br", "2i", 0.2809, 0.1955, 0.7986]], "relaxed_in": "r²SCAN+rVV10", "starting_structure": "a measured one from the Crystallography Open Database"}, "ground_state": {"method": "r²SCAN+rVV10", "program": "dft", "energy_above_hull_meV_per_atom": 272, "band_gap_eV": 3.32, "magnetic_order": "none"}, "notes_on_the_results": {"notes": ["The conduction bands are as low at a point near k = (0, 0.25, 0.5), to within 0.01 eV.", "Spin–orbit coupling doesn't change the gap in r²SCAN on this structure, and so is taken not to change HSE06's.", "The remaining notes are on the crystal's structure and ground state.", "The crystal's relaxation moved far from the starting structure.", "Started from a learned potential's guess instead, DFT relaxes the crystal into another form, with space group P-1 and 12.29 Å³ per atom, which is 13 meV per atom lower, and which the energy above the hull doesn't count."]}, "run_times": {"this_property": ["HSE06 single point with band energies (46 atoms, 12 k-points, bands at 7 k-points): 51 s on 16 vCPUs (Intel Xeon).", "r²SCAN single point, 2 runs (46 atoms): 12 s (18 k-points) and 22 s (72 k-points) on 16 vCPUs (Intel Xeon).", "r²SCAN single point with band energies, 2 runs (46 atoms, 18 k-points): 25 s (bands at 30 k-points) and 34 s (bands at 88 k-points) on 16 vCPUs (Intel Xeon).", "r²SCAN+SOC single point with band energies (46 atoms, 18 k-points, with a search for the band edges over many further k-points): 51 s on 16 vCPUs (Intel Xeon).", "Together these used 52 vCPU-minutes.", "Of these, the runs added for a study of the band edges with spin–orbit coupling (methods run: r²SCAN, r²SCAN+SOC) used 38 vCPU-minutes.", "A calculation may also rest on runs that weren't added for it."]}}